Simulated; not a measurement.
{"formula": "Rh6In2Sn3B2", "space_group": "P-62m", "property": "Bader charges", "method": {"name": "r²SCAN, with Bader's analysis of the density", "program": "our DFT code", "known_error": "In our tests on over 100 crystals, our DFT code's and VASP's mean charges of an element differed by 0.01 e in the median, and by about 0.3 e at most, in perchlorates, where our DFT code's match a calculation with all the electrons."}, "notes": ["A Bader charge is not an oxidation state: in a salt it's usually smaller, and in an alloy it also counts how the atoms share the space.", "Our own script averages the atoms' charges, and gives any maximum of the density on a bond between two like atoms of a non-metal or metalloid to those atoms.", "Electrons between the atoms, as in an electride, count as an atom's unless the density has a maximum there.", "The values leave out spin–orbit coupling."], "values": {"mean_charges_e": {"Rh": -0.59, "In": 0.62, "Sn": 0.7, "B": 0.1}, "mean_basin_volumes_Å3": {"Rh": 17.5, "In": 19.2, "Sn": 18.0, "B": 6.9}}, "structure": {"cell": {"a": 6.601, "c": 5.593}, "sites": [["Rh", "6i", 0.2507, 0, 0.2483], ["In", "2c", "1/3", "2/3", 0], ["Sn", "3g", 0.5959, 0, 0.5], ["B", "1a", 0, 0, 0], ["B", "1b", 0, 0, 0.5]], "relaxed_in": "r²SCAN", "starting_structure": "a calculated one, made by putting other elements into a structure from the Materials Project or the Crystallography Open Database and relaxing it with the learned potential PET-OMat"}, "ground_state": {"method": "r²SCAN", "program": "our DFT code", "energy_above_hull_meV_per_atom": 13, "magnetic_order": "none"}, "run_times": {"this_property": ["Our DFT code, r²SCAN single point with Bader charges (13 atoms, 576 k-points): 57 s on 4 vCPUs (AMD EPYC)."]}}